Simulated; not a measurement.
{"property": "core-level binding energies and their shifts (XPS)", "surface": "amorphous Al₂O₃ with 7.2 OH per nm²", "species": "BF3 (boron trifluoride), adsorbed whole. Its B is bonded to 1 O of the surface. It accepts 1 hydrogen bond. Within the slab 1 O–H bond opened and 1 O–H bond formed.", "structure_from": "r²SCAN+rVV10 in our DFT code relaxed it, after a search with a learned potential. It's the lowest structure found in which the adsorbate stays whole, and its reactions, which may lead lower, weren't searched for. In that functional it lies at -1.81 eV from the clean slab and the free adsorbate.", "series": ["Core levels after adsorption of compounds of B on amorphous Al₂O₃ with 7.2 OH per nm², changing the ligands", "Core levels after adsorption of the compounds MF3 on amorphous Al₂O₃ with 7.2 OH per nm², changing the central atom M", "Core levels after adsorption of BF3 on hydroxylated amorphous oxides, changing the oxide"], "slab": "The slab was cut from a glass that the learned potential PET-MAD-S 1.6 quenched from the melt, and that r²SCAN+rVV10 relaxed to zero stress. Its lower part is held, and carries three split water molecules. That potential placed the water, and annealed the slab, and r²SCAN+rVV10 then chose among several forms. Here its cell has 36 Al, 61 O, 14 H, B and 3 F in all, on 1.11 nm², which makes 0.90 of the added species per nm². This is one patch of 1.1 nm² of one glass, whose sites differ from each other and from other patches'. The clean face is metastable, as a rearranged form of a slab of 111 atoms lies about 1.0 eV lower in r²SCAN+rVV10.", "definition": "A binding energy is the energy that takes one electron out of that atom's core shell, with the other electrons relaxed and the nuclei held, as in the main line of an X-ray photoelectron spectrum (XPS). It counts from the clean face's vacuum level, with the substrate's own lines held where they are on the clean face, as spectra are aligned in practice. A measured spectrum counts from the sample's Fermi level, and so lies several eV lower, so it's the distances between the lines here, the substrate's included, that compare with one. A shift is this line less the other, so that a positive one is a higher binding energy. Its initial-state part is the change in the depth of the shell's Kohn–Sham level without a hole, and its final-state part is the rest, which is negative where the hole is better screened. Satellites, multiplets and vibrations are left out.", "method": "Plane-wave PAW DFT in VASP 6.6.1, in r²SCAN, HSE06 and PBEsol, all on that one structure, with a cutoff of 450 eV, real-space projectors, Gaussian smearing of 0.05 eV, the Γ point, and the Coulomb kernel cut off across the vacuum. The PAW files are Al_GW, O, H, B and F. Each energy is the difference of two self-consistent total energies, with and without the hole (ΔSCF). The hole is spherical and has no spin, and the rest of the core is frozen. The runs have no spin. The electron leaves the slab. Our own classical correction turns the thin slab, with a hole in every cell, into a thick solid with one hole. It treats the hole as a charge in a layered dielectric (after Komsa and Pasquarello, Phys. Rev. Lett. 110, 095505, 2013), whose permittivity is the slab's own answer to a field in r²SCAN. With a hole the bands' fillings are held, with few or no empty bands, so VASP's warnings of too few bands and of their order are expected. The energy is minimised until a step gains under 3 meV, or for at most 16 steps (twice, if those still gain over 30), in PBEsol from the ground state's orbitals, and then in each other functional from the last one's. That aims at the state which grows out of the ground state, though where the hole pulls an empty level down, electrons can drift into it. Charges are Bader's, from critic2, and count the hole's own. They're only a rough guide to a shift, since a hole makes its atom's basin swell, and the border between two atoms of one element moves easily. So a species' gain of Bader electrons overstates what the hole draws from the slab, most of all where its atom is bonded to the surface. A bond here is a distance within about 0.4 Å of the sum of two covalent radii.", "scale": "The calculation gives only differences, so each functional is made to match one measured line of each element, which no shift depends on: B 1s at 199.98 eV in BCl3 gas (as given by Beach, 1985); F 1s at 694.31 eV in HF gas (as given by Beach, 1985); O 1s at 539.9 eV in H2O gas (as given by Ozaki et al., 2016); Al 2p3/2 at 72.7 eV from the Fermi level in aluminium (as given by Preobrajenski et al., 2021), with HSE06 made to match r²SCAN on AlCl3 gas instead. ", "known_errors": "Our lab check was on OH, water and small molecules on oxides, half of them on TiO₂. r²SCAN missed 14 measured shifts between two lines of one element in one sample by 0.30 eV on average, or 11% of their mean size (HSE06 by 0.31 eV and PBEsol by 0.29 eV), and by 1.1 at most, and had the right sign in 14 of the 14 of 0.2 eV or more. It missed 4 distances between lines of unlike elements by 0.34 eV on average, or 0.16% (HSE06 by 0.26 eV and PBEsol by 0.53 eV), and by 0.5 at most. That met our own marks. It had no case like this one, with such a species on this sort of substrate, so these values' errors may be larger. The scale of Al is set in a metallic crystal, and carries over to other materials less well. On such scales r²SCAN's binding energies of gases were off from measurements by -0.1 to +0.1 eV for Sn, -1.2 to -0.3 eV for Ti, -1.1 to -0.3 eV for Cr, +0.3 to +0.4 eV for Fe and +0.2 to +0.9 eV for Co (at most 0.3%), and no other element was tested. A distance between such a line and another element's has that error too, and shifts between like compounds should be surer. On the molecules by which we chose the PAW files, r²SCAN's shifts differed on average from those of all-electron PySCF, whose whole core relaxes, by 0.10 eV for B (3%; 5 molecules; 0.12 eV in the final-state part alone), 0.03 eV for F (3%; 8 molecules; 0.01 eV in the final-state part alone), 0.03 eV for O (2%; 8 molecules; 0.05 eV in the final-state part alone) and 0.15 eV for Al (6%; 6 molecules; 0.09 eV in the final-state part alone). In tests on a few insulators and semiconductors, a line moved by 0.03 eV on average and 0.16 at most with the holes twice as far apart, at the same coverage (21 holes, in PBEsol); by 0.03 eV on average and 0.10 at most with a thicker slab (9 holes, in PBEsol); by 0.01 eV on average and 0.08 at most with a finer k-mesh (15 holes, in PBEsol); by 0.03 eV on average and 0.13 at most with a cutoff of 600 eV and exact projectors (9 holes, in r²SCAN). Between our thin slabs of one compound, the distance of the substrate's own lines from each other varies by up to about 0.4 eV (0.7 in SrTiO₃). No shift of a surface species from a free molecule was checked against measurements, and such a one also has the error of the face's vacuum level. The lines are for this coverage, and include the field of the species in the other cells. In three PBEsol tests outside metals, a quarter of the coverage moved a line by 0.14 to 0.37 eV, or 14 to 27% of the species' change to the vacuum level. A line also depends on its structure: bonds 0.02 Å shorter moved one molecule's Hf 4f by 0.22 eV.", "substrate": {"about": "Its own lines are of a hole on one atom near the clean slab's middle, which is only 5 Å under its outermost atoms, moved by their initial-state shifts to the mean of that element's atoms there.", "binding_energy_eV": {"Al 2p3/2": {"r²SCAN": 79.2, "HSE06": 79.16, "PBEsol": 78.93}, "O 1s": {"r²SCAN": 536.03, "HSE06": 535.99, "PBEsol": 536.04}}, "standard_deviation_of_those_atoms'_levels_in_r²SCAN_eV": {"Al": 0.38, "O": 0.44}, "electronic_permittivity_in_the_slab's_middle_in_r²SCAN": 2.8, "change_of_the_vacuum_level_from_the_clean_face's_in_r²SCAN_eV": 0.31}, "lines": [{"line": "B 1s", "atom": "B1", "which_is": "B in BF3, bonded to 3 F, and to O of the surface", "atoms_like_it_with_itself": 1, "bond_lengths_ang": {"F": [1.37, 1.38, 1.42], "surface O": [1.53]}, "height_over_the_clean_face's_outermost_heavy_atom_ang": -0.1, "binding_energy_eV": {"r²SCAN": 199.69, "HSE06": 199.58, "PBEsol": 199.52}, "shifts": [{"from": "free BF3's B bonded to 3 F", "eV": {"r²SCAN": -3.22, "HSE06": -3.28, "PBEsol": -3.22}, "initial-state_part_in_r²SCAN_eV": -1.27, "final-state_part_in_r²SCAN_eV": -1.95}], "in_r²SCAN": {"bader_charge_without_and_with_the_hole_e": [2.46, 2.33], "species'_gain_of_bader_electrons_with_the_hole": 0.4, "correction_for_the_hole's_images_already_included_eV": 2.97}}, {"line": "F 1s", "atom": "F2", "which_is": "F in BF3, bonded to B", "atoms_like_it_with_itself": 3, "bond_lengths_ang": {"B": [1.38]}, "hydrogen_bonds": ["accepted from O, 2.03 Å from the H"], "height_over_the_clean_face's_outermost_heavy_atom_ang": 0.3, "binding_energy_eV": {"r²SCAN": 691.34, "HSE06": 691.29, "PBEsol": 691.28}, "shifts": [{"from": "free BF3's F bonded to B", "eV": {"r²SCAN": -3.46, "HSE06": -3.52, "PBEsol": -3.51}, "initial-state_part_in_r²SCAN_eV": -2.01, "final-state_part_in_r²SCAN_eV": -1.45}], "in_r²SCAN": {"bader_charge_without_and_with_the_hole_e": [-0.85, -0.01], "species'_gain_of_bader_electrons_with_the_hole": 0.1, "range_of_the_like_atoms'_initial-state_shifts_from_this_one_eV": [-0.17, 0.29], "correction_for_the_hole's_images_already_included_eV": 3.01}}, {"line": "O 1s", "atom": "O3", "which_is": "surface O bonded to H and Al, and to B of the species", "atoms_like_it_with_itself": 1, "bond_lengths_ang": {"H": [0.96], "Al": [1.85], "species B": [1.53]}, "height_over_the_clean_face's_outermost_heavy_atom_ang": -0.2, "binding_energy_eV": {"r²SCAN": 539.04, "HSE06": 539.03, "PBEsol": 538.95}, "shifts": [{"from": "the substrate's own line", "eV": {"r²SCAN": 3.01, "HSE06": 3.03, "PBEsol": 2.9}, "initial-state_part_in_r²SCAN_eV": 1.73, "final-state_part_in_r²SCAN_eV": 1.28}], "in_r²SCAN": {"bader_charge_without_and_with_the_hole_e": [-1.48, -0.88], "correction_for_the_hole's_images_already_included_eV": 2.92}}, {"line": "O 1s", "atom": "O4", "which_is": "surface O bonded to H and 2 Al", "atoms_like_it_with_itself": 1, "bond_lengths_ang": {"H": [1.01], "Al": [1.79, 1.8]}, "hydrogen_bonds": ["donated to O, 1.67 Å from the H"], "height_over_the_clean_face's_outermost_heavy_atom_ang": -2.5, "binding_energy_eV": {"r²SCAN": 538.16, "HSE06": 538.14, "PBEsol": 538.05}, "shifts": [{"from": "the substrate's own line", "eV": {"r²SCAN": 2.13, "HSE06": 2.15, "PBEsol": 2.01}, "initial-state_part_in_r²SCAN_eV": 1.49, "final-state_part_in_r²SCAN_eV": 0.64}], "in_r²SCAN": {"bader_charge_without_and_with_the_hole_e": [-1.57, -0.92], "correction_for_the_hole's_images_already_included_eV": 2.6}}, {"line": "O 1s", "atom": "O5", "which_is": "surface O bonded to 3 Al", "atoms_like_it_with_itself": 1, "bond_lengths_ang": {"Al": [1.77, 1.8, 1.91]}, "hydrogen_bonds": ["accepted from O, 1.67 Å from the H"], "height_over_the_clean_face's_outermost_heavy_atom_ang": -3.0, "binding_energy_eV": {"r²SCAN": 536.0, "HSE06": 535.96, "PBEsol": 536.07}, "shifts": [{"from": "the substrate's own line", "eV": {"r²SCAN": -0.03, "HSE06": -0.03, "PBEsol": 0.03}, "initial-state_part_in_r²SCAN_eV": -0.19, "final-state_part_in_r²SCAN_eV": 0.16}], "in_r²SCAN": {"bader_charge_without_and_with_the_hole_e": [-1.63, -0.94], "correction_for_the_hole's_images_already_included_eV": 2.6}}], "agreement_of_the_functionals": {"shifts_whose_sign_they_agree_on": 4, "shifts_whose_sign_they_disagree_on": 0, "other_shifts_within_0.1_eV_of_zero_in_one_or_more": 1, "their_mean_span": "0.09 eV, or 4% of the shifts' mean size"}, "clean_face's_top_atoms'_binding_energies_in_r²SCAN_eV": ["O bonded to H and 2 Al, 1.3 Å deep: 537.32", "O bonded to H and 2 Al, 2.4 Å deep: 537.54", "O bonded to H and Al, 0.0 Å deep: 536.31", "O bonded to H and Al, 0.5 Å deep: 537.19", "O bonded to H and 3 Al, 2.9 Å deep: 537.35", "O bonded to 3 Al, 2.8 Å deep: 535.97", "O bonded to 3 Al, 2.8 Å deep: 536.76", "O bonded to 2 Al, 2.5 Å deep: 535.84"], "structure": {"about": "In Å, with z along the outward normal. The atoms with lines are numbered, and the rest of the species and the slab's nearest atoms follow.", "cell_ang": [[10.363, 0.0, 0.0], [-0.074, 10.699, 0.0], [0.0, 0.0, 23.0]], "atoms": ["B1 0.00 0.00 0.00", "F2 -0.56 -1.20 0.40", "O3 -1.13 1.03 -0.16", "O4 1.60 2.39 -2.42", "O5 -0.84 1.55 -2.89", "F 0.61 -0.17 -1.27", "F 0.89 0.52 0.90", "H -0.91 1.83 0.32", "H 0.67 2.00 -2.32", "Al -1.63 3.05 -3.40", "Al 1.28 4.07 -2.93", "Al -0.57 -0.12 -3.49", "Al 2.51 1.21 -3.43", "Al -2.22 1.15 -1.64", "H -2.20 -2.39 0.21", "O -2.00 -0.52 -2.35", "O -2.69 2.85 -1.83", "H 2.73 -1.72 -1.45", "O -0.42 4.21 -2.65", "O -1.60 -0.03 -5.02", "O 1.30 0.14 -4.00", "O 3.50 2.27 -4.41", "H -0.12 -3.47 -1.21", "O -3.76 0.26 -0.96", "O -2.89 -2.64 -0.41", "O -1.27 3.23 -5.27", "O 1.49 4.31 -4.66", "O 2.51 5.22 -2.35", "O 0.00 -1.80 -3.69", "O 2.85 -1.93 -2.39", "O 4.07 0.58 -2.73"]}, "run_times": ["the ground state of a slab in VASP, in PBEsol and then r²SCAN and then HSE06, with its answer to a field (115 atoms): 1,085 s on 16 vCPUs (AMD EPYC).", "a core hole of a slab in VASP, in PBEsol and then r²SCAN and then HSE06, 5 runs (115 atoms): 302 to 504 s each on 16 vCPUs (AMD EPYC, Intel Xeon)."]}